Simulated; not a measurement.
{"material": "amorphous Zr₀.₇Al₀.₃O₁.₈₅ on Ge", "family": "amorphous insulators on silicon, germanium and other cubic channels", "design": {"channel": "Ge", "host": "Zr", "guest": "Al", "share": 0.3, "nitrogen": 0}, "what": "one cell of amorphous Zr₀.₇Al₀.₃O₁.₈₅", "formula": "Al12Zr28O74", "method": "Quenched from the melt with the learned potential PET-MAD, which also gave the vibrations, and relaxed with its cell in r²SCAN (our DFT code). The gap with vibrations is from one snapshot, so its difference from the gap at rest is noisy. A gap is at Γ. It passes over one filled level for every 20 anions, and up to as many empty ones that are spread over fewer than ten atoms. The optical permittivity is from r²SCAN in VASP.", "check_against_measurements": {"summary": "This method failed its check, against internal photoemission from one group on 12 channels and photoemission from seven groups on silicon. Between channels, a change in the insulator's conduction edge over the channel's valence edge was 0.68 eV off (root mean square), where 0.5 was allowed and predicting no change gives 0.70. A change of insulator was 0.69 eV off for electrons, against 0.64, and 0.87 for holes, against 0.92. Without silica, both were about twice as far off as predicting no change. Against internal photoemission, the conduction edges of insulators other than silica lay 0.5 eV too low on silicon, on average, and 0.5 eV too high on germanium. Barriers for holes were 0.7 eV too high on average, and Al₂O₃'s and HfO₂'s on silicon 0.9 to 2.3 eV too high. Nine of the alloy channels weren't compared, SiGe among them. The channel's gap, which the barrier for electrons subtracts, is unchecked, as are the density, the permittivity and the bonds.", "properties": {}}, "caveats": ["By our own rule, a cell is partly crystallised if its cations' strongest Bragg peak is over half a perfect crystal's. Glassy ones have 0.15 to 0.4 of it, and some lie between.", "The hybrid's gaps of these glasses can miss those of real films by about 2 eV either way. Silica's is 9.9 eV against a measured 8.9 (Afanas'ev and Stesmans, 2000)."], "quench_ps": 13.8, "partly_crystallised": false, "density_g_cm3": 4.446, "optical_permittivity_zz": 3.832, "gap_ev": {"r2scan": 4.477, "hse06": 5.607, "dielectric_dependent_pbe0": 6.489, "dielectric_dependent_pbe0_with_vibrations": 6.128}, "cations": {"Al": {"anions_around": 4.25, "median_bond_angstrom": 1.791}, "Zr": {"anions_around": 6.321, "median_bond_angstrom": 2.11}}, "largest_force_left_ev_angstrom": 0.046, "structure_from_learned_potential": {"lattice_angstrom": [[11.513, 0.0, 0.0], [0.0, 11.513, 0.0], [0.0, 0.0, 11.513]], "sites_fractional": [["Zr", 0.8329, 0.9985, 0.8625], ["Al", 0.5618, 0.5965, 0.4633], ["Al", 0.6176, 0.9063, 0.7692], ["Al", 0.3079, 0.5145, 0.4708], ["Zr", 0.0805, 0.0315, 0.9964], ["O", 0.0352, 0.3199, 0.582], ["O", 0.9678, 0.6966, 0.3925], ["O", 0.8617, 0.8112, 0.1881], ["Zr", 0.5868, 0.2798, 0.1273], ["O", 0.512, 0.8316, 0.8565], ["O", 0.8662, 0.6664, 0.9953], ["O", 0.5998, 0.9543, 0.3983], ["Zr", 0.4434, 0.8668, 0.3211], ["O", 0.8216, 0.1569, 0.749], ["O", 0.794, 0.0576, 0.2538], ["O", 0.1466, 0.5611, 0.7576], ["O", 0.3551, 0.8884, 0.4813], ["O", 0.4377, 0.5305, 0.3921], ["O", 0.2901, 0.738, 0.7256], ["Al", 0.2963, 0.2137, 0.9923], ["O", 0.6977, 0.3277, 0.8148], ["Zr", 0.4454, 0.2601, 0.6067], ["Al", 0.6505, 0.0215, 0.2693], ["Zr", 0.234, 0.3912, 0.2061], ["O", 0.9465, 0.9077, 0.9676], ["O", 0.2085, 0.4417, 0.3824], ["Zr", 0.0211, 0.4515, 0.7041], ["O", 0.3993, 0.197, 0.7713], ["O", 0.5295, 0.3971, 0.6905], ["Al", 0.7633, 0.4826, 0.2955], ["O", 0.9811, 0.9938, 0.7545], ["Zr", 0.87, 0.6321, 0.5229], ["Zr", 0.5714, 0.1995, 0.849], ["O", 0.7066, 0.3397, 0.2885], ["O", 0.5347, 0.7497, 0.4471], ["O", 0.5312, 0.2877, 0.4516], ["O", 0.8655, 0.5169, 0.6849], ["Zr", 0.7235, 0.5584, 0.0017], ["O", 0.2696, 0.6578, 0.5149], ["Zr", 0.0089, 0.1652, 0.6952], ["O", 0.9866, 0.3097, 0.804], ["Zr", 0.1384, 0.6905, 0.6285], ["O", 0.8465, 0.4272, 0.9903], ["Zr", 0.0304, 0.401, 0.4136], ["Zr", 0.3207, 0.8384, 0.872], ["O", 0.6896, 0.2143, 0.0022], ["O", 0.5919, 0.6656, 0.0799], ["O", 0.8228, 0.542, 0.1739], ["O", 0.4244, 0.7135, 0.2344], ["Zr", 0.4178, 0.202, 0.3381], ["Zr", 0.2104, 0.0402, 0.244], ["O", 0.9791, 0.2512, 0.3527], ["O", 0.9337, 0.1323, 0.9534], ["O", 0.7261, 0.8724, 0.9751], ["O", 0.0897, 0.6956, 0.1606], ["O", 0.3343, 0.9616, 0.7313], ["Zr", 0.495, 0.5441, 0.213], ["O", 0.2551, 0.2273, 0.2723], ["O", 0.4375, 0.3571, 0.224], ["O", 0.6307, 0.0379, 0.8518], ["O", 0.7364, 0.3363, 0.5701], ["O", 0.2508, 0.6903, 0.961], ["O", 0.2493, 0.3541, 0.0297], ["O", 0.3554, 0.1504, 0.5013], ["O", 0.9444, 0.9285, 0.4131], ["O", 0.6015, 0.4504, 0.0949], ["O", 0.8714, 0.4829, 0.4062], ["O", 0.5683, 0.153, 0.2488], ["Zr", 0.5623, 0.8265, 0.0354], ["Zr", 0.2696, 0.7289, 0.1367], ["Zr", 0.9008, 0.0995, 0.3799], ["O", 0.3674, 0.4945, 0.8345], ["O", 0.671, 0.5692, 0.8399], ["O", 0.0498, 0.5457, 0.5478], ["O", 0.064, 0.4376, 0.2141], ["O", 0.0602, 0.9788, 0.1686], ["O", 0.2487, 0.86, 0.2578], ["Al", 0.6836, 0.2867, 0.4297], ["Zr", 0.9826, 0.5574, 0.1015], ["Zr", 0.9279, 0.9006, 0.5982], ["Zr", 0.2282, 0.004, 0.5335], ["O", 0.1815, 0.9209, 0.9171], ["O", 0.7445, 0.1489, 0.4671], ["O", 0.0656, 0.5025, 0.965], ["O", 0.6359, 0.566, 0.3233], ["O", 0.1785, 0.1221, 0.6571], ["O", 0.1369, 0.055, 0.4016], ["O", 0.9326, 0.0885, 0.5613], ["O", 0.3829, 0.0339, 0.2933], ["O", 0.4563, 0.2205, 0.9984], ["O", 0.7844, 0.8007, 0.5191], ["Zr", 0.998, 0.8192, 0.2797], ["Al", 0.738, 0.1899, 0.6215], ["Al", 0.2801, 0.0992, 0.7697], ["Zr", 0.2343, 0.5192, 0.9335], ["O", 0.2292, 0.1077, 0.0839], ["O", 0.5626, 0.8716, 0.6313], ["O", 0.1991, 0.156, 0.8837], ["O", 0.4784, 0.6111, 0.614], ["O", 0.5709, 0.9168, 0.1855], ["O", 0.7707, 0.9064, 0.7266], ["O", 0.3331, 0.4174, 0.59], ["Al", 0.8537, 0.811, 0.0385], ["Al", 0.6432, 0.8508, 0.5005], ["O", 0.3821, 0.8452, 0.0447], ["O", 0.9621, 0.7319, 0.6453], ["Al", 0.4149, 0.4969, 0.6953], ["Zr", 0.4104, 0.7753, 0.6038], ["Zr", 0.6919, 0.4729, 0.697], ["Zr", 0.8406, 0.2808, 0.9098], ["O", 0.6918, 0.5764, 0.5469], ["O", 0.1192, 0.8728, 0.5829], ["O", 0.3091, 0.5478, 0.1397], ["O", 0.5914, 0.169, 0.6636]]}, "structure_after_r2scan": {"lattice_angstrom": [[11.325, -0.008, 0.069], [-0.008, 11.653, 0.234], [0.069, 0.234, 11.503]], "sites_fractional": [["Zr", 0.8335, 0.9939, 0.8641], ["Al", 0.5641, 0.5943, 0.4582], ["Al", 0.6126, 0.9101, 0.759], ["Al", 0.3093, 0.5085, 0.4728], ["Zr", 0.0832, 0.0363, 0.996], ["O", 0.04, 0.3162, 0.5855], ["O", 0.988, 0.715, 0.4133], ["O", 0.868, 0.804, 0.1943], ["Zr", 0.5738, 0.2853, 0.1138], ["O", 0.5142, 0.8257, 0.8509], ["O", 0.8725, 0.6702, 0.9966], ["O", 0.6038, 0.95, 0.3889], ["Zr", 0.4444, 0.8681, 0.3176], ["O", 0.8168, 0.1524, 0.7642], ["O", 0.7962, 0.0627, 0.2466], ["O", 0.1409, 0.5576, 0.7629], ["O", 0.354, 0.8772, 0.4782], ["O", 0.4393, 0.5305, 0.39], ["O", 0.2883, 0.7334, 0.7236], ["Al", 0.2865, 0.226, 0.9805], ["O", 0.6979, 0.3227, 0.8164], ["Zr", 0.4389, 0.2477, 0.6142], ["Al", 0.6486, 0.0291, 0.2606], ["Zr", 0.2377, 0.3936, 0.2036], ["O", 0.9615, 0.9042, 0.9688], ["O", 0.2142, 0.4341, 0.3847], ["Zr", 0.022, 0.4458, 0.7032], ["O", 0.3939, 0.1715, 0.7774], ["O", 0.5232, 0.3786, 0.7023], ["Al", 0.7648, 0.4865, 0.2978], ["O", 0.9792, 0.9907, 0.7513], ["Zr", 0.8714, 0.6302, 0.5262], ["Zr", 0.5719, 0.1919, 0.846], ["O", 0.707, 0.3489, 0.2989], ["O", 0.537, 0.7461, 0.4443], ["O", 0.522, 0.2917, 0.4571], ["O", 0.8645, 0.5111, 0.6819], ["Zr", 0.7294, 0.5588, 0.9947], ["O", 0.2723, 0.6499, 0.5164], ["Zr", 0.0071, 0.1675, 0.6972], ["O", 0.9825, 0.3056, 0.8051], ["Zr", 0.1364, 0.6893, 0.6253], ["O", 0.8378, 0.4219, 0.9838], ["Zr", 0.033, 0.4015, 0.4139], ["Zr", 0.3271, 0.8369, 0.8618], ["O", 0.6822, 0.2046, 0.0035], ["O", 0.5969, 0.6692, 0.0733], ["O", 0.823, 0.5375, 0.1689], ["O", 0.4325, 0.719, 0.2277], ["Zr", 0.4173, 0.2062, 0.3407], ["Zr", 0.2162, 0.0459, 0.2438], ["O", 0.9761, 0.255, 0.3591], ["O", 0.9326, 0.1243, 0.9595], ["O", 0.7356, 0.8729, 0.9803], ["O", 0.0943, 0.7088, 0.1746], ["O", 0.3378, 0.9537, 0.7112], ["Zr", 0.4989, 0.55, 0.2085], ["O", 0.253, 0.2279, 0.2708], ["O", 0.4333, 0.3624, 0.2234], ["O", 0.6227, 0.0273, 0.8556], ["O", 0.7416, 0.326, 0.5723], ["O", 0.2412, 0.7028, 0.9597], ["O", 0.2442, 0.362, 0.0283], ["O", 0.3524, 0.147, 0.5032], ["O", 0.9357, 0.9413, 0.4225], ["O", 0.6001, 0.4546, 0.0908], ["O", 0.8798, 0.4972, 0.4012], ["O", 0.5674, 0.1622, 0.2439], ["Zr", 0.5652, 0.8309, 0.0335], ["Zr", 0.2731, 0.735, 0.1362], ["Zr", 0.8873, 0.1079, 0.3819], ["O", 0.3676, 0.4985, 0.8373], ["O", 0.6722, 0.5615, 0.8327], ["O", 0.0528, 0.5425, 0.5488], ["O", 0.0662, 0.4455, 0.225], ["O", 0.0661, 0.9788, 0.17], ["O", 0.2625, 0.8668, 0.2504], ["Al", 0.6766, 0.2905, 0.4361], ["Zr", 0.9882, 0.5739, 0.1189], ["Zr", 0.9267, 0.8943, 0.6035], ["Zr", 0.2371, 0.9987, 0.5396], ["O", 0.2098, 0.961, 0.8925], ["O", 0.7249, 0.1474, 0.4572], ["O", 0.0651, 0.513, 0.986], ["O", 0.6391, 0.5751, 0.3167], ["O", 0.1719, 0.1074, 0.6618], ["O", 0.1425, 0.0435, 0.4023], ["O", 0.8997, 0.106, 0.5714], ["O", 0.3877, 0.0389, 0.2998], ["O", 0.4495, 0.2335, 0.9912], ["O", 0.7843, 0.793, 0.5215], ["Zr", 0.0002, 0.8335, 0.2893], ["Al", 0.7498, 0.1745, 0.6163], ["Al", 0.2643, 0.076, 0.7847], ["Zr", 0.2305, 0.532, 0.9317], ["O", 0.2303, 0.1153, 0.0788], ["O", 0.5627, 0.867, 0.6239], ["O", 0.183, 0.174, 0.8766], ["O", 0.4828, 0.5984, 0.614], ["O", 0.5694, 0.9271, 0.1763], ["O", 0.7683, 0.9096, 0.7247], ["O", 0.3297, 0.4109, 0.5957], ["Al", 0.8632, 0.81, 0.0433], ["Al", 0.645, 0.847, 0.4942], ["O", 0.3822, 0.8493, 0.0342], ["O", 0.958, 0.7267, 0.6536], ["Al", 0.414, 0.4853, 0.6981], ["Zr", 0.4135, 0.7634, 0.6001], ["Zr", 0.6887, 0.4621, 0.6961], ["Zr", 0.8372, 0.2746, 0.9161], ["O", 0.6939, 0.5652, 0.5396], ["O", 0.117, 0.8689, 0.5865], ["O", 0.3113, 0.5544, 0.1375], ["O", 0.5949, 0.1619, 0.6638]]}, "run_times": ["r²SCAN and HSE06 on the channel's crystal in our DFT code (8 atoms): 44 s on 16 vCPUs (Intel Xeon).", "melt, quench and vibrations of the glass with PET-MAD, 6 runs (114 atoms): 1,701 to 1,749 s each on 4 vCPUs (AMD EPYC).", "r²SCAN relaxation of the glass in our DFT code, 6 runs (114 atoms): 88 to 669 s each on 16 vCPUs (AMD EPYC).", "levels of the glass in our DFT code, once with HSE06 and twice with dielectric-dependent PBE0, 6 runs (114 atoms): 209 to 320 s each on 16 vCPUs (AMD EPYC).", "melt and quench of the insulator on the channel with PET-MAD, 10 runs (235 atoms): 766 to 2,426 s each on 16 vCPUs (AMD EPYC, Intel Xeon).", "r²SCAN relaxation of the stack in our DFT code, 10 runs (235 atoms): 238 to 971 s each on 16 vCPUs (AMD EPYC, Intel Xeon)."]}